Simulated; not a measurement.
{"formula": "Pr2Zr2O7", "space_group": "Fd-3m", "property": "phonon spectrum", "method": {"name": "harmonic phonons by finite displacements in r²SCAN", "program": "Our DFT code for the forces and phonopy 4.13 for the interpolation, with our own scripts for the force constants and sums", "known_error": "In our tests of r²SCAN on insulators without moments, the highest optical frequency at Γ, without any longitudinal shift, was typically 1.3% from the measured one (91 crystals) and the entropy at 298 K 1.2% (62), with nine in ten within about 6 and 4%, but one soft polar mode was 30% too low."}, "notes": ["The force constants are from frozen waves at 3 distinct wavevectors, on a superlattice that is at least 15 Å across.", "The LO–TO splitting is from Born charges and ε∞ found by perturbation theory in our DFT code with r²SCAN.", "The sums over the modes are given whether or not the crystal survives to each temperature, and leave out anharmonicity and thermal expansion.", "The sums also lack the part of the 4f electrons that are held in the core.", "An instability between the calculated wavevectors could be missed, as could a weak one to a uniform strain.", "The Debye temperature is that of a Debye spectrum with the same mean frequency, and can lie far from the usual one, which rests on the sound waves.", "The dispersion's lines are in the reciprocal axes of the conventional cell, and run from Γ up to the wave that doubles the primitive cell. A point with * is interpolated, which is least sure for the lowest branches, and can make a real mode imaginary. At ζ = 0 the longitudinal modes have their shift for that direction.", "Our tests of these vibrations against measurement had no crystal with a partly filled 4f shell in the core.", "The remaining notes are on the crystal's structure and ground state.", "Pr is calculated as trivalent, with its 4f electrons held in the core, so their moment and levels are left out. Its PAW file is pslibrary's, regenerated with an added f projector that was set by agreement with VASP.", "Pr's filled 4f level can really lie above the anions' bands, and narrow the gap greatly.", "The gap in r²SCAN is usually too narrow, unless a real 4f level lies inside it."], "structure": {"origin_choice": 2, "cell": {"a": 10.764}, "sites": [["Pr", "16c", 0, 0, 0], ["Zr", "16d", 0.5, 0.5, 0.5], ["O", "8a", 0.125, 0.125, 0.125], ["O", "48f", 0.4171, 0.125, 0.125]], "relaxed_in": "r²SCAN", "starting_structure": "a calculated one from the Materials Project"}, "values": {"has_imaginary_modes": false, "highest_frequency_cm-1": 755, "optical_frequencies_at_gamma_cm-1": [45, 45, 45, 86, 86, 95, 95, 95, 125, 125, 125, 132, 132, 132, 138, 138, 192, 192, 192, 221, 221, 221, 243, 251, 251, 251, 283, 283, 283, 292, 305, 305, 305, 323, 323, 325, 325, 325, 361, 382, 382, 385, 385, 385, 410, 410, 410, 487, 490, 490, 490, 533, 533, 533, 551, 551, 551, 552, 552, 552, 745, 745, 745], "frequencies_at_zone_boundary_cm-1": {"L": [46, 62, 62, 69, 69, 91, 91, 104, 104, 120, 125, 125, 126, 151, 151, 158, 177, 177, 181, 189, 189, 191, 191, 201, 212, 228, 251, 267, 267, 274, 276, 285, 285, 299, 299, 302, 330, 330, 336, 336, 362, 362, 367, 398, 398, 401, 401, 401, 413, 418, 455, 455, 523, 536, 536, 544, 551, 551, 560, 560, 561, 561, 659, 745, 746, 746], "X": [58, 58, 69, 69, 80, 80, 99, 99, 119, 119, 126, 126, 164, 164, 165, 165, 174, 174, 177, 177, 187, 187, 194, 194, 235, 235, 247, 247, 265, 265, 270, 270, 299, 299, 317, 317, 336, 336, 338, 338, 347, 347, 381, 381, 393, 393, 403, 403, 418, 418, 449, 449, 527, 527, 543, 543, 550, 550, 563, 563, 566, 566, 704, 704, 750, 750]}, "dispersion_cm-1": {"(ζ, 0, 0)": {"ζ = 0": [0, 0, 0, 45, 45, 45, 86, 86, 95, 95, 99, 125, 125, 132, 132, 132, 138, 138, 139, 192, 192, 219, 221, 221, 237, 243, 251, 251, 251, 283, 283, 283, 292, 305, 305, 305, 323, 323, 325, 325, 361, 382, 382, 385, 385, 385, 410, 410, 410, 460, 487, 490, 490, 533, 533, 533, 551, 551, 551, 552, 552, 552, 662, 745, 745, 745], "ζ = 1/2*": [50, 50, 54, 58, 58, 81, 95, 102, 103, 103, 125, 125, 129, 144, 144, 151, 156, 156, 156, 186, 186, 200, 200, 216, 227, 237, 258, 262, 262, 276, 281, 282, 295, 295, 310, 310, 318, 326, 326, 330, 360, 366, 374, 391, 391, 393, 402, 402, 418, 431, 468, 468, 521, 531, 531, 541, 550, 551, 557, 557, 560, 560, 670, 736, 747, 747], "ζ = 1": [58, 58, 69, 69, 80, 80, 99, 99, 119, 119, 126, 126, 164, 164, 165, 165, 174, 174, 177, 177, 187, 187, 194, 194, 235, 235, 247, 247, 265, 265, 270, 270, 299, 299, 317, 317, 336, 336, 338, 338, 347, 347, 381, 381, 393, 393, 403, 403, 418, 418, 449, 449, 527, 527, 543, 543, 550, 550, 563, 563, 566, 566, 704, 704, 750, 750]}, "(ζ, ζ, 0)": {"ζ = 0": [0, 0, 0, 45, 45, 45, 86, 86, 95, 95, 99, 125, 125, 132, 132, 132, 138, 138, 139, 192, 192, 219, 221, 221, 237, 243, 251, 251, 251, 283, 283, 283, 292, 305, 305, 305, 323, 323, 325, 325, 361, 382, 382, 385, 385, 385, 410, 410, 410, 460, 487, 490, 490, 533, 533, 533, 551, 551, 551, 552, 552, 552, 662, 745, 745, 745], "ζ = 1/2*": [51, 61, 61, 67, 72, 83, 91, 108, 111, 119, 126, 126, 141, 144, 147, 157, 165, 165, 175, 181, 185, 194, 205, 215, 223, 234, 250, 255, 262, 271, 279, 289, 291, 292, 298, 318, 321, 331, 337, 338, 355, 356, 375, 388, 396, 399, 401, 405, 416, 418, 456, 459, 526, 534, 535, 540, 551, 551, 561, 561, 562, 562, 669, 730, 746, 754], "ζ = 1": [58, 58, 69, 69, 80, 80, 99, 99, 119, 119, 126, 126, 164, 164, 165, 165, 174, 174, 177, 177, 187, 187, 194, 194, 235, 235, 247, 247, 265, 265, 270, 270, 299, 299, 317, 317, 336, 336, 338, 338, 347, 347, 381, 381, 393, 393, 403, 403, 418, 418, 449, 449, 527, 527, 543, 543, 550, 550, 563, 563, 566, 566, 704, 704, 750, 750]}, "(ζ, ζ, ζ)": {"ζ = 0": [0, 0, 0, 45, 45, 45, 86, 86, 95, 95, 99, 125, 125, 132, 132, 132, 138, 138, 139, 192, 192, 219, 221, 221, 237, 243, 251, 251, 251, 283, 283, 283, 292, 305, 305, 305, 323, 323, 325, 325, 361, 382, 382, 385, 385, 385, 410, 410, 410, 460, 487, 490, 490, 533, 533, 533, 551, 551, 551, 552, 552, 552, 662, 745, 745, 745], "ζ = 1/4*": [45, 45, 46, 58, 58, 88, 89, 89, 100, 100, 124, 125, 125, 129, 144, 144, 151, 156, 156, 192, 192, 200, 200, 224, 232, 237, 237, 265, 265, 281, 284, 284, 291, 295, 303, 303, 327, 327, 329, 329, 366, 368, 368, 390, 390, 393, 407, 407, 411, 433, 473, 473, 513, 535, 535, 536, 550, 552, 556, 556, 557, 557, 661, 745, 745, 745], "ζ = 1/2": [46, 62, 62, 69, 69, 91, 91, 104, 104, 120, 125, 125, 126, 151, 151, 158, 177, 177, 181, 189, 189, 191, 191, 201, 212, 228, 251, 267, 267, 274, 276, 285, 285, 299, 299, 302, 330, 330, 336, 336, 362, 362, 367, 398, 398, 401, 401, 401, 413, 418, 455, 455, 523, 536, 536, 544, 551, 551, 560, 560, 561, 561, 659, 745, 746, 746]}}, "density_of_states": {"bin_width_cm-1": 40, "percent_of_modes": [0, 8, 7, 10, 10, 5, 8, 8, 8, 7, 6, 3, 0, 10, 5, 0, 1, 1, 4]}, "mean_frequency_cm-1": 317, "mean_frequency_by_element_cm-1": {"Pr": 122, "Zr": 219, "O": 401}, "debye_temperature_of_the_mean_frequency_K": 609, "widest_gap_cm-1": 93, "branch_groups": [{"branches": 62, "range_cm-1": [0, 566], "kinetic_energy_percent": {"O": 62, "Pr": 19, "Zr": 19}}, {"branches": 4, "range_cm-1": [659, 755], "kinetic_energy_percent": {"O": 96}}], "zero_point_energy_meV_per_atom": 59.0, "vibrational_free_energy_meV_per_atom": {"50 K": 59, "100 K": 57, "200 K": 46, "298 K": 27, "600 K": -69, "1000 K": -252}, "vibrational_entropy_J_per_K_mol_atoms": {"50 K": 1.9, "100 K": 6.1, "200 K": 14.9, "298 K": 22.2, "600 K": 37.6, "1000 K": 49.9}, "isochoric_heat_capacity_J_per_K_mol_atoms": {"50 K": 3.7, "100 K": 9.1, "200 K": 16.4, "298 K": 20.0, "600 K": 23.5, "1000 K": 24.4}, "isochoric_specific_heat_at_298_K_J_per_g_K": 0.382, "mean_on_site_force_constant_N_per_m": {"Pr": 182, "Zr": 326, "O": 177}, "rms_displacement_along_one_axis_at_298_K_Å": {"Pr": 0.087, "Zr": 0.061, "O": 0.08}, "rms_displacement_along_one_axis_at_0_K_Å": {"Pr": 0.036, "Zr": 0.033, "O": 0.057}}, "ground_state": {"method": "r²SCAN", "program": "our DFT code", "energy_above_hull_meV_per_atom": 0, "magnetic_order_without_4f_moments": "none"}, "notes_on_the_results": {"notes": ["The optical frequencies at Γ are without the shift of the longitudinal modes, which takes none above the highest.", "The zone's boundary is listed only where a wave doubles the cell. The softest mode there has 100% of its kinetic energy on Pr, and moves the atoms mostly across the wavevector. Pr moves furthest."]}, "run_times": {"this_property": ["Our DFT code, r²SCAN single point (22 atoms, 4×4×4 k-mesh): 14 s on 4 vCPUs (AMD EPYC).", "Our DFT code, r²SCAN single point, 19 runs: from 14 s (22 atoms, 4×4×4 k-mesh) to 34 s (44 atoms, 32 k-points) on 16 vCPUs (AMD EPYC), summing to 7.5 min.", "Our DFT code, r²SCAN DFPT permittivity and Born charges with their ground state (22 atoms, 3×3×3 k-mesh, 4×4×4 k-mesh for the field's response in a reduced basis): 97 s on 16 vCPUs (AMD EPYC).", "phonopy, phonon spectrum and thermal properties from given force constants (22 atoms): 6 s on 4 vCPUs (Intel Xeon).", "phonopy, phonon density of states from given force constants (22 atoms): 3 s on 4 vCPUs (Intel Xeon).", "phonopy, phonon dispersion from given force constants (22 atoms): 2 s on 4 vCPUs (Intel Xeon).", "Together these used 2.5 vCPU-hours."]}}